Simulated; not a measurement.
{"formula": "GdPoI", "space_group": "Pmmn", "property": "orbital make-up of the electronic states", "method": {"name": "r²SCAN+rVV10, with Löwdin's projections of the states", "program": "our DFT code", "known_error": "In our tests on 61 crystals, our DFT code and VASP agreed within 0.05 eV on a centre and 1 point on a share nine times in ten, but another choice of orbitals often changes a share by 10 to 60% of itself, and typically moves a centre by 0.1 eV, or by 0.3 for an early metal's d and 0.7 for a metal's p."}, "notes": ["Our DFT code projects the states on free atoms' orbitals, made orthogonal by Löwdin's method, and our own script averages over energy, so counts and shares are approximate.", "A shell's centre is the mean energy of the middle 80% of its filled states, over all its element's atoms, and its marks are the means around their 10% and 90% points. Its count includes its share of the bonds, so a formally empty shell has one too.", "r²SCAN puts Gd's filled 4f states about 3 eV too high, and its empty ones too low.", "Energies are from the valence-band top, and states are counted down to −12 eV, or −17 for Gd 5d, Po 6p and I 5p. A shell may have gaps between its marks, so its centre is a mean and needn't be a level. Weight in a distant band can pull a mark far out, and the centre too.", "The shares of the highest filled and the lowest empty state are means over any states that are degenerate with them. Those within 0.3 eV can differ, since a flatter band nearby can outweigh that state.", "The rest of the states lies in shells that aren't named, such as most elements' outer s, or in no orbital, as between the atoms. Most metals' empty p shells aren't projected on, so their neighbours' counts and shares take in part of that weight.", "The d shell of Gd is wide enough to take in part of the neighbours' states, so its weight in the filled states can be too high.", "These states are calculated without spin–orbit coupling, which would split Gd 4f, I 5p and Po 6p.", "The remaining notes are on the crystal's structure and ground state.", "Nearly all the compounds of Po from which the hull is built are copies of like elements' compounds, so a missing competing phase is likelier than usual.", "Without spin–orbit coupling, the gap in r²SCAN+rVV10 of a compound of Pb, Bi or Po can be far wider than the real one, as it is in PbTe and Bi₂Te₃.", "With spin–orbit coupling a gap in r²SCAN+rVV10 is usually too narrow, so it needn't be nearer the real one than the gap without.", "r²SCAN+rVV10 can choose the wrong magnetic order, or give one to a crystal that really has none."], "caution": "The crystal's structure or ground state is in some doubt; see the notes after the results.", "structure": {"origin_choice": 2, "cell": {"a": 4.4, "b": 6.295, "c": 8.687}, "sites": [["Gd", "2a", 0.25, 0.25, 0.1358], ["Po", "2b", 0.25, 0.75, 0.1296], ["I", "2b", 0.25, 0.75, 0.6187]], "relaxed_in": "r²SCAN+rVV10", "starting_structure": "a guess, made by putting other elements into another crystal's structure, with its cell estimated from like compounds, by learned potentials and a fit to DFT's volumes"}, "values": {"filled_shells": {"Gd 5d": {"electrons_per_atom": 1.8, "centre_eV": null, "lower_mark_eV": null, "upper_mark_eV": -1.0}, "Gd 4f": {"electrons_per_atom": 7.1, "centre_eV": -5.42, "lower_mark_eV": -5.4, "upper_mark_eV": -5.4}, "Po 6p": {"electrons_per_atom": 4.5, "centre_eV": -1.68, "lower_mark_eV": -3.2, "upper_mark_eV": -0.7}, "I 5p": {"electrons_per_atom": 5.3, "centre_eV": -2.48, "lower_mark_eV": -3.4, "upper_mark_eV": -1.2}}, "shares_within_0.3_eV_of_the_valence_band_top_percent": {"Po 6p": 69, "I 5p": 12, "Gd 5d": 11, "Gd 4f": 6, "the rest": 2}, "shares_within_0.3_eV_of_the_conduction_band_bottom_percent": {"Gd 4f": 82, "Gd 5d": 15, "Po 6p": 1, "I 5p": 1, "the rest": 2}, "shares_of_the_highest_filled_state_percent": {"Po 6p": 72, "I 5p": 11, "Gd 5d": 9, "Gd 4f": 8, "the rest": 1}, "shares_of_the_lowest_empty_state_percent": {"Gd 5d": 73, "Gd 4f": 14, "Po 6p": 6, "I 5p": 3, "the rest": 3}}, "ground_state": {"method": "r²SCAN+rVV10", "program": "our DFT code", "energy_above_hull_meV_per_atom": 9, "magnetic_order": "antiferromagnetic"}, "notes_on_the_results": {"notes": ["Part of Gd 5d lies far down, among the s bands, which pull its lower mark down to −9.5 eV, and can pull its centre too, which comes out at −2.60 eV, so neither is given as a value.", "The remaining notes are on the crystal's structure and ground state.", "The crystal's relaxation moved far from the starting structure."]}, "run_times": {"this_property": ["Our DFT code, r²SCAN+rVV10 single point with density of states (12 atoms, 48 k-points, 448-point k-mesh for the density of states, spin-polarised): 2.4 min on 16 vCPUs (Intel Xeon)."]}}